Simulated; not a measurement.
{"formula": "Pd2In3", "space_group": "P-3m1", "property": "core-level binding energy in X-ray photoemission", "of": {"line": "Pd 3d5/2"}, "method": {"name": "HSE06 without the valence electrons' spin–orbit coupling, with a core electron lifted to the Fermi level on one atom in a supercell of 40 atoms, and the valence electrons relaxed (ΔSCF)", "program": "dft", "known_error": "In our tests without moments, this calculation in HSE06 put 15 measured lines of elements past Ti too low by 0.4 to 2.8 eV, so only differences between one element's crystals should be set against measurements."}, "notes": ["The energies are the calculation's own, with no measured line to set their scale. In the supercell, the DFT code's search for a lower state of the electrons was off. Satellites, vibrations and surfaces are left out."], "values": {"binding_energy_from_the_fermi_level_eV": 334.43, "counted_from": "the Fermi level"}, "structure": {"cell": {"a": 4.562, "c": 5.536}, "sites": [["Pd", "2d", "1/3", "2/3", 0.149], ["In", "1a", 0, 0, 0], ["In", "2d", "1/3", "2/3", 0.6443]], "relaxed_in": "r²SCAN", "starting_structure": "a calculated one from the Materials Project"}, "ground_state": {"method": "r²SCAN", "program": "dft", "energy_above_hull_meV_per_atom": 0, "magnetic_order": "none"}, "notes_on_the_results": {"notes": ["The same calculation in plain r²SCAN gives 336.78 eV. Part of that difference is the core's own, and alike in all of the element's crystals.", "The energies include +0.08 eV, by which a finer search of the k-points moves their zero in the ground state's own functional."]}, "run_times": {"this_property": ["HSE06 single point (5 atoms, 288 k-points): 45 s on 16 vCPUs (AMD EPYC).", "HSE06 ΔSCF core-level binding energy from a ground state and a spin-polarised core-hole run (40 atoms, 36 k-points): 28 min on 32 vCPUs (AMD EPYC).", "r²SCAN single point (5 atoms, 288 k-points): 4 s on 4 vCPUs (AMD EPYC).", "r²SCAN ΔSCF core-level binding energy from a ground state and a spin-polarised core-hole run (40 atoms, 36 k-points): 1.9 min on 16 vCPUs (AMD EPYC).", "Together these used 15 vCPU-hours."]}}